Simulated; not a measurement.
{"formula": "MoSe2", "space_group": "P6_3/mmc", "property": "point defect", "of": {"defect": "Fe on Mo's site"}, "method": {"name": "r²SCAN+rVV10 supercell at one k-point, searched from several starting structures in PBEsol, corrected for its size, and set against HSE06's band edges, with the energies of the states that are stable or nearly so from a larger supercell of 114 atoms", "program": "VASP 6.6.1, with our DFT code for the band edges and the permittivity, and pydefect 0.10.1 for the correction", "known_error": "Twenty-nine levels of Ti to Cu, nearly all in tetrahedral semiconductors, were 0.2 eV from measured ones on average, but both in gaps of over 3.5 eV were 0.8 too high; formation energies were 0.5 eV off for Schottky and Frenkel pairs, nearly all in halides, and a like calculation of neutral oxygen vacancies was 0.8 eV off; those tests had no larger supercell."}, "notes": ["Charges from +2 to −4 were calculated, in a supercell of 54 atoms whose images lie 9.9 Å apart. There, at one mean-value k-point, away from Γ, VASP relaxed 40 defect structures with PBEsol, and then, with r²SCAN+rVV10, the best at each charge that the defect held. A relaxation stops, often at its first step in the second functional, once it is predicted to gain under 4 meV more in the first or 8 meV in the second, and that gain is counted. One that runs out of steps may have up to 50 meV left. The size correction (after Kumagai and Oba) uses a static permittivity of 6.8 to 16.4 by axis.", "Only the nearest neighbours are listed, so longer bonds may be left out."], "caution": "Some of these results are doubtful; see the notes after them.", "structure": {"cell": {"a": 3.305, "c": 13.092}, "sites": [["Mo", "2c", "1/3", "2/3", 0.25], ["Se", "4f", "1/3", "2/3", 0.6234]], "relaxed_in": "r²SCAN+rVV10", "starting_structure": "a calculated one from the Materials Project"}, "values": {"host_band_gap_eV": 1.39, "stable_charges": [1, 0, -1, -2], "transition_levels": [{"charges": "+1/0", "above_valence_band_eV": 0.29, "below_conduction_band_eV": 1.1}, {"charges": "0/-1", "above_valence_band_eV": 0.75, "below_conduction_band_eV": 0.65}, {"charges": "-1/-2", "above_valence_band_eV": 1.17, "below_conduction_band_eV": 0.22}], "formation_energy_with_fermi_level_at_valence_band_top_eV": {"+2": 1.61, "+1": 1.4, "0": 1.7, "-1": 2.44, "-2": 3.62, "-3": 5.03}, "formation_energy_with_fermi_level_in_mid_gap_eV": 1.7, "growth_for_these_energies": {"favours_the_defect": "most", "chemical_potentials_from_elements_at_0_K_eV": {"Fe": -0.67, "Mo": -1.91}, "in_equilibrium_with": ["solid FeSe₂ from the Materials Project"]}, "unpaired_electrons": {"+1": 1, "0": 2, "-1": 3, "-2": 4}, "capture_of_a_carrier": {"charge_before": -1, "captures": "hole", "zero_phonon_line_eV": 0.75, "relaxation_energy_eV": 0.05, "mean_phonon_energy_meV": null, "huang_rhys_factor": null, "classical_barrier_to_nonradiative_capture_eV": null, "emission_peak_if_radiative_eV": 0.7, "emission_width_at_300_K_eV": 0.12}}, "ground_state": {"method": "r²SCAN+rVV10", "program": "our DFT code", "energy_above_hull_meV_per_atom": 0, "magnetic_order": "none"}, "notes_on_the_results": {"notes": ["Aligned by the mean electrostatic potential, HSE06's valence-band top lies 0.22 eV below r²SCAN+rVV10's, and its conduction-band bottom 0.20 eV above r²SCAN+rVV10's, whose gap is 0.98 eV with the supercell's settings. Unless it is said below, a deep level stays put while those edges move, so its depth changes by that edge's shift.", "With r²SCAN+rVV10, VASP also relaxed the states that are stable or nearly so in a larger supercell, of 114 atoms whose images lie 14.4 Å apart, and corrected them likewise. That changed their energies by +0.11 eV at +2, +0.10 eV at +1, +0.09 eV at 0, 0.00 eV at −1, +0.05 eV at −2 and +0.08 eV at −3. The results include those changes, while the structures, the relaxation that follows a capture and any other state's energy are the first cell's. Counting from the valence-band top, the first cell alone gave (+1/0) at 0.31 eV; (0/−1) at 0.84 eV; (−1/−2) at 1.13 eV; (−2/−3) at 1.38 eV.", "At a charge of −2, with four unpaired electrons and 71% of the atoms' spin on one Fe, it has 6 Se at 2.39 to 2.53 Å, where Mo had 6 Se at 2.53 Å. At a charge of −1, with three unpaired electrons and 61% of the atoms' spin on one Fe, it has 6 Se at 2.42 Å, where Mo had 6 Se at 2.53 Å. At a charge of 0, with two unpaired electrons and 54% of the atoms' spin on one Fe, it has 6 Se at 2.41 Å, where Mo had 6 Se at 2.53 Å. At a charge of +1, with one unpaired electron and 52% of the atoms' spin on one Fe, it has 6 Se at 2.40 to 2.44 Å, where Mo had 6 Se at 2.53 Å.", "At a charge of −1 the defect can capture a hole from the valence-band top, which frees 0.75 eV. The atoms then move, by 1.7 amu^½ Å in mass-weighted distance, and give 0.05 eV to phonons, so the emission peaks at 0.70 eV. They relax too little within the cell for the phonons' energy to be told from noise, but by a classical estimate the band is 0.12 eV wide at half its height at 300 K. As it came, that energy is 15 meV, for a Huang–Rhys factor of 3.1, which is only for information. The two states' parabolas cross 2.6 eV up, which is the classical barrier to capture without light. Any error in HSE06's gap passes into these energies. This isn't the light of a transition within Fe's own d or f shells, which wasn't calculated. With so little relaxation the barrier can't be told from noise either. In our tests in GaN, this method's emission peaks were 0.15 to 0.9 eV too low.", "Where Fe has a partly filled d or f shell, its levels are less sure, since r²SCAN misplaces such a shell. That near the conduction-band bottom, and at so high a charge, (−1/−2) may not lie in the gap at all, given the error of the correction for the cell's size.", "These numbers aren't settled, and are only for information. With the Fermi level at the valence-band top, the formation energy came out at 8.24 eV at a charge of −4.", "The remaining notes are on the crystal's structure and ground state.", "At its size, the gap in r²SCAN+rVV10 is typically 20 to 40% too narrow, by our tests, and can be under half the real one."]}, "run_times": {"this_property": ["Our DFT code, r²SCAN single point, 2 runs (6 atoms): 9 s (98 k-points) and 13 s (363 k-points) on 4 vCPUs (Intel Xeon).", "Our DFT code, r²SCAN single point with band energies, 3 runs (6 atoms): from 6 s (243 k-points, bands at 4 k-points) to 12 s (98 k-points, bands at 18 k-points) on 4 vCPUs, summing to 26 s.", "Our DFT code, HSE06 single point with band energies (6 atoms, 128 k-points, bands at 3 k-points): 28 s on 16 vCPUs (AMD EPYC).", "Our DFT code, r²SCAN DFPT Γ-point phonons, permittivity and Born charges with their ground state (6 atoms, 300 k-points, 300-point k-mesh for the density and further k-points of its own for the field's response): 25 s on 16 vCPUs (AMD EPYC).", "pydefect, finite-size charge corrections, 46 runs: 2 to 3 s each on 4 vCPUs, summing to 1.8 min.", "Its runs, timed or not, include those on the perfect crystal, and any on an element, but not those behind its hull of competing phases."]}}